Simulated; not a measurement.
{"material": "amorphous Lu₂O₃ on Ge", "family": "amorphous insulators on silicon, germanium and other cubic channels", "design": {"channel": "Ge", "host": "Lu", "guest": null, "share": 0.3, "nitrogen": 0}, "what": "one periodic stack of amorphous Lu₂O₃ and Ge(001), with two interfaces", "formula": "Lu48Ge88O88", "method": "A stack is periodic, with two abrupt interfaces on Ge(001), and has no native oxide, interlayer, hydrogen or fixed charge. The insulator has just enough extra anions to take the electrons of the faces' cut bonds. The insulator was melted and quenched between the faces by the learned potential PET-MAD, with every mass set to 25 u, under restraints that keep the channel whole, its back bonds free of anions, the anions apart and the film unpolarised. Then r²SCAN relaxed it for up to about eight steps at one k-point, with the channel's inner planes held, and lined up the two sides by the potentials at their atoms. The insulator's edges are medians over 6 cells of the glass alone, which PET-MAD quenched and r²SCAN relaxed. They are from PBE0 with 1/ε∞ of exact exchange, in one snapshot of PET-MAD's zero-point and 300 K vibrations. The channel's edges are HSE06's at r²SCAN's lattice, with the valence edge raised as spin–orbit coupling raises r²SCAN's. The code is our DFT code, but for the channel's lattice and spin–orbit shift and the glass's ε∞, which are VASP's.", "check_against_measurements": {"summary": "This method failed its check, against internal photoemission from one group on 12 channels and photoemission from seven groups on silicon. Between channels, a change in the insulator's conduction edge over the channel's valence edge was 0.68 eV off (root mean square), where 0.5 was allowed and predicting no change gives 0.70. A change of insulator was 0.69 eV off for electrons, against 0.64, and 0.87 for holes, against 0.92. Without silica, both were about twice as far off as predicting no change. Against internal photoemission, the conduction edges of insulators other than silica lay 0.5 eV too low on silicon, on average, and 0.5 eV too high on germanium. Barriers for holes were 0.7 eV too high on average, and Al₂O₃'s and HfO₂'s on silicon 0.9 to 2.3 eV too high. Nine of the alloy channels weren't compared, SiGe among them. The channel's gap, which the barrier for electrons subtracts, is unchecked, as are the density, the permittivity and the bonds.", "properties": {}}, "caveats": ["The potential feels no long-range field, and it sets where the ions near the interface end up, and so the interface's dipole. Melting eight pairs again in r²SCAN moved their mean barriers by up to 0.7 eV, and the standard errors leave that out.", "A stack has a gap if r²SCAN gives it over 0.3 eV at its one k-point. The others are averaged in, and the mean is unsound if they are the majority.", "By our own rule, a cell is partly crystallised if its cations' strongest Bragg peak is over half a perfect crystal's. Glassy ones have 0.15 to 0.4 of it, and some lie between.", "The hybrid's gaps of these glasses can miss those of real films by about 2 eV either way. Silica's is 9.9 eV against a measured 8.9 (Afanas'ev and Stesmans, 2000)."], "this_stack": {"electron_barrier_ev": 2.74, "hole_barrier_ev": 2.136, "r2scan_gap_at_one_k_point_ev": 0.961}, "mean_of_all_stacks": {"electron_barrier_ev": 2.589, "hole_barrier_ev": 2.287, "percent_with_a_gap": 80.0}, "partly_crystallised": false, "strongest_bragg_peak_of_the_cations": 0.355, "mean_atom_of_the_channel_faces": {"bonds_to_insulator_anions": 2.0, "bonds_to_insulator_cations": 0.0, "bonds_along_the_face": 0.0, "share_with_under_four_bonds": 0.0}, "largest_force_left_ev_angstrom": 0.11, "quench_ps": 14.4, "structure_from_learned_potential": {"lattice_angstrom": [[11.361, 0.0, 0.0], [0.0, 11.361, 0.0], [0.0, 0.0, 30.952]], "sites_fractional": [["Ge", 0.0048, 0.0381, 0.4637], ["Ge", 0.2289, 0.2297, 0.449], ["Ge", 0.9752, 0.4678, 0.4652], ["Ge", 0.2595, 0.7738, 0.4571], ["Ge", 0.4705, 0.9902, 0.4537], ["Ge", 0.7478, 0.2769, 0.4556], ["Ge", 0.5195, 0.5237, 0.467], ["Ge", 0.7294, 0.7403, 0.4597], ["Ge", 0.1102, 0.3745, 0.4114], ["Ge", 0.3672, 0.1213, 0.4054], ["Ge", 0.1134, 0.8862, 0.4162], ["Ge", 0.3751, 0.6266, 0.4173], ["Ge", 0.6159, 0.3916, 0.4119], ["Ge", 0.8652, 0.1326, 0.4141], ["Ge", 0.6186, 0.8757, 0.4132], ["Ge", 0.8767, 0.6227, 0.4186], ["Ge", 0.9939, 0.2469, 0.3659], ["Ge", 0.2407, 0.9938, 0.365], ["Ge", 0.9985, 0.7495, 0.3705], ["Ge", 0.2486, 0.5001, 0.3699], ["Ge", 0.5005, 0.2534, 0.367], ["Ge", 0.7483, 0.9996, 0.3686], ["Ge", 0.4974, 0.7465, 0.3678], ["Ge", 0.7526, 0.5057, 0.3678], ["Ge", 0.125, 0.125, 0.3212], ["Ge", 0.375, 0.375, 0.3212], ["Ge", 0.125, 0.625, 0.3212], ["Ge", 0.375, 0.875, 0.3212], ["Ge", 0.625, 0.125, 0.3212], ["Ge", 0.875, 0.375, 0.3212], ["Ge", 0.625, 0.625, 0.3212], ["Ge", 0.875, 0.875, 0.3212], ["Ge", 0.0, 0.0, 0.2753], ["Ge", 0.25, 0.25, 0.2753], ["Ge", 0.0, 0.5, 0.2753], ["Ge", 0.25, 0.75, 0.2753], ["Ge", 0.5, 0.0, 0.2753], ["Ge", 0.75, 0.25, 0.2753], ["Ge", 0.5, 0.5, 0.2753], ["Ge", 0.75, 0.75, 0.2753], ["Ge", 0.125, 0.375, 0.2294], ["Ge", 0.375, 0.125, 0.2294], ["Ge", 0.125, 0.875, 0.2294], ["Ge", 0.375, 0.625, 0.2294], ["Ge", 0.625, 0.375, 0.2294], ["Ge", 0.875, 0.125, 0.2294], ["Ge", 0.625, 0.875, 0.2294], ["Ge", 0.875, 0.625, 0.2294], ["Ge", 0.0, 0.25, 0.1835], ["Ge", 0.25, 0.0, 0.1835], ["Ge", 0.0, 0.75, 0.1835], ["Ge", 0.25, 0.5, 0.1835], ["Ge", 0.5, 0.25, 0.1835], ["Ge", 0.75, 0.0, 0.1835], ["Ge", 0.5, 0.75, 0.1835], ["Ge", 0.75, 0.5, 0.1835], ["Ge", 0.125, 0.125, 0.1376], ["Ge", 0.375, 0.375, 0.1376], ["Ge", 0.125, 0.625, 0.1376], ["Ge", 0.375, 0.875, 0.1376], ["Ge", 0.625, 0.125, 0.1376], ["Ge", 0.875, 0.375, 0.1376], ["Ge", 0.625, 0.625, 0.1376], ["Ge", 0.875, 0.875, 0.1376], ["Ge", 0.008, 0.9972, 0.0915], ["Ge", 0.2521, 0.2464, 0.0905], ["Ge", 0.0, 0.5022, 0.09], ["Ge", 0.2499, 0.7482, 0.0887], ["Ge", 0.4995, 0.0042, 0.0915], ["Ge", 0.7467, 0.2503, 0.0902], ["Ge", 0.5023, 0.4968, 0.0887], ["Ge", 0.7514, 0.7453, 0.0923], ["Ge", 0.1295, 0.3753, 0.0459], ["Ge", 0.3795, 0.1266, 0.0421], ["Ge", 0.1291, 0.8779, 0.0408], ["Ge", 0.3762, 0.6215, 0.0423], ["Ge", 0.621, 0.3678, 0.0393], ["Ge", 0.8824, 0.1247, 0.0493], ["Ge", 0.6286, 0.8758, 0.0501], ["Ge", 0.8691, 0.6227, 0.0428], ["Ge", 0.986, 0.2657, 0.003], ["Ge", 0.2792, 0.9848, 0.9944], ["Ge", 0.9756, 0.7707, 0.999], ["Ge", 0.2616, 0.4807, 0.9964], ["Ge", 0.477, 0.2622, 0.9889], ["Ge", 0.7702, 0.9854, 0.0075], ["Ge", 0.4973, 0.7669, 0.0029], ["Ge", 0.7624, 0.4798, 0.9943], ["Lu", 0.8972, 0.3413, 0.9097], ["Lu", 0.7518, 0.319, 0.5589], ["O", 0.5093, 0.7439, 0.8548], ["O", 0.4737, 0.9075, 0.5998], ["O", 0.9764, 0.8498, 0.5727], ["O", 0.7069, 0.0291, 0.6051], ["Lu", 0.6247, 0.106, 0.7729], ["Lu", 0.6897, 0.5922, 0.6671], ["O", 0.9952, 0.2299, 0.8619], ["O", 0.9908, 0.7375, 0.8578], ["O", 0.0519, 0.0069, 0.7972], ["O", 0.1656, 0.6008, 0.7173], ["O", 0.2569, 0.043, 0.6407], ["O", 0.3308, 0.48, 0.6544], ["Lu", 0.393, 0.1131, 0.8848], ["O", 0.0075, 0.7245, 0.9464], ["Lu", 0.38, 0.9698, 0.5475], ["Lu", 0.0994, 0.3681, 0.8332], ["O", 0.022, 0.224, 0.9498], ["O", 0.9535, 0.1819, 0.7063], ["O", 0.9693, 0.4865, 0.8723], ["Lu", 0.3668, 0.095, 0.7003], ["Lu", 0.8291, 0.119, 0.6576], ["O", 0.8071, 0.5095, 0.7634], ["O", 0.3799, 0.864, 0.9805], ["O", 0.1118, 0.8432, 0.6656], ["O", 0.2436, 0.7843, 0.7951], ["O", 0.3252, 0.4242, 0.7497], ["O", 0.4136, 0.1459, 0.7629], ["O", 0.3951, 0.1405, 0.5743], ["O", 0.4941, 0.0666, 0.5018], ["O", 0.8832, 0.3767, 0.9821], ["O", 0.7742, 0.9761, 0.7836], ["O", 0.4963, 0.2101, 0.9357], ["Lu", 0.1261, 0.8682, 0.8424], ["O", 0.981, 0.7565, 0.7536], ["Lu", 0.0783, 0.0273, 0.5724], ["O", 0.7604, 0.7942, 0.5121], ["O", 0.2414, 0.7575, 0.8835], ["O", 0.79, 0.4949, 0.5781], ["Lu", 0.8131, 0.9229, 0.5571], ["O", 0.6331, 0.7591, 0.7014], ["Lu", 0.2944, 0.8552, 0.6364], ["O", 0.1887, 0.705, 0.499], ["Lu", 0.1565, 0.3609, 0.729], ["O", 0.2541, 0.2598, 0.879], ["O", 0.8628, 0.2581, 0.6068], ["Lu", 0.9641, 0.5754, 0.7323], ["Lu", 0.0964, 0.0599, 0.6835], ["O", 0.2055, 0.2194, 0.6883], ["O", 0.8582, 0.6657, 0.6841], ["O", 0.9808, 0.0323, 0.6291], ["O", 0.2005, 0.259, 0.7884], ["O", 0.7464, 0.2565, 0.8913], ["Lu", 0.5372, 0.1162, 0.6164], ["O", 0.2264, 0.984, 0.7287], ["O", 0.0199, 0.4455, 0.6851], ["Lu", 0.6478, 0.8624, 0.8354], ["Lu", 0.3702, 0.5725, 0.7144], ["Lu", 0.1655, 0.3587, 0.543], ["O", 0.3373, 0.3749, 0.5718], ["O", 0.7535, 0.7312, 0.8799], ["Lu", 0.8481, 0.3139, 0.741], ["O", 0.5908, 0.2745, 0.5851], ["O", 0.5025, 0.4721, 0.5202], ["Lu", 0.9234, 0.4278, 0.6268], ["Lu", 0.1542, 0.5573, 0.6472], ["O", 0.4178, 0.5964, 0.9043], ["Lu", 0.584, 0.3345, 0.6977], ["Lu", 0.1197, 0.1257, 0.9016], ["Lu", 0.6387, 0.877, 0.6457], ["O", 0.5798, 0.3496, 0.7688], ["O", 0.1134, 0.4083, 0.6066], ["Lu", 0.4036, 0.5364, 0.5956], ["O", 0.6942, 0.1836, 0.7086], ["Lu", 0.937, 0.798, 0.6409], ["O", 0.7018, 0.0678, 0.9688], ["Lu", 0.1164, 0.7245, 0.5607], ["Lu", 0.6239, 0.5575, 0.7755], ["Lu", 0.3966, 0.3116, 0.7953], ["Lu", 0.1637, 0.7912, 0.733], ["Lu", 0.106, 0.6198, 0.8984], ["O", 0.6333, 0.6292, 0.4839], ["O", 0.504, 0.9749, 0.6838], ["O", 0.5091, 0.9663, 0.8937], ["O", 0.2516, 0.0217, 0.8529], ["Lu", 0.6519, 0.0979, 0.9064], ["O", 0.6868, 0.5157, 0.8427], ["O", 0.8084, 0.9242, 0.6786], ["O", 0.8673, 0.8815, 0.9787], ["O", 0.5562, 0.5219, 0.7065], ["Lu", 0.8069, 0.8295, 0.7404], ["O", 0.3013, 0.2997, 0.4916], ["Lu", 0.8939, 0.0758, 0.8273], ["O", 0.5433, 0.166, 0.8404], ["O", 0.6652, 0.2433, 0.5017], ["Lu", 0.8871, 0.8468, 0.9053], ["O", 0.4556, 0.6538, 0.7715], ["O", 0.572, 0.6109, 0.6095], ["O", 0.0112, 0.9782, 0.8851], ["O", 0.8579, 0.367, 0.4837], ["O", 0.266, 0.6686, 0.6008], ["O", 0.0502, 0.4878, 0.5132], ["O", 0.7552, 0.7786, 0.6017], ["O", 0.4522, 0.2299, 0.662], ["Lu", 0.2227, 0.0768, 0.7887], ["O", 0.2205, 0.5123, 0.852], ["Lu", 0.6085, 0.6106, 0.8993], ["Lu", 0.2741, 0.2485, 0.6223], ["O", 0.7221, 0.7239, 0.7911], ["Lu", 0.6495, 0.3276, 0.8386], ["O", 0.2604, 0.0463, 0.9427], ["O", 0.3419, 0.7617, 0.6951], ["O", 0.7816, 0.2215, 0.7972], ["O", 0.0146, 0.4059, 0.7724], ["O", 0.9441, 0.0248, 0.5165], ["Lu", 0.4134, 0.808, 0.9104], ["Lu", 0.694, 0.6409, 0.5592], ["Lu", 0.4671, 0.2721, 0.5306], ["O", 0.1945, 0.5098, 0.9465], ["O", 0.5434, 0.937, 0.784], ["O", 0.7704, 0.9813, 0.873], ["O", 0.2157, 0.8957, 0.568], ["O", 0.1527, 0.1936, 0.5712], ["O", 0.0138, 0.6359, 0.6118], ["O", 0.3687, 0.881, 0.4793], ["O", 0.1281, 0.1315, 0.4771], ["Lu", 0.8465, 0.6208, 0.8341], ["O", 0.7564, 0.4105, 0.6762], ["O", 0.3707, 0.3778, 0.9735], ["Lu", 0.3418, 0.4268, 0.9002], ["Lu", 0.4848, 0.8246, 0.7365], ["Lu", 0.3472, 0.6565, 0.8317], ["O", 0.7258, 0.5038, 0.9406], ["O", 0.5611, 0.7385, 0.9525], ["O", 0.4687, 0.4033, 0.8496]]}, "structure_after_r2scan": {"lattice_angstrom": [[11.361, 0.0, 0.0], [0.0, 11.361, 0.0], [0.0, 0.0, 30.952]], "sites_fractional": [["Ge", 0.0125, 0.0396, 0.4624], ["Ge", 0.2357, 0.2304, 0.4485], ["Ge", 0.9817, 0.468, 0.4651], ["Ge", 0.2663, 0.7746, 0.4568], ["Ge", 0.4734, 0.9903, 0.4527], ["Ge", 0.7543, 0.2778, 0.4548], ["Ge", 0.5265, 0.5253, 0.4656], ["Ge", 0.7338, 0.7416, 0.4587], ["Ge", 0.1157, 0.3748, 0.4116], ["Ge", 0.3706, 0.121, 0.4048], ["Ge", 0.1184, 0.8852, 0.4166], ["Ge", 0.3797, 0.6288, 0.4168], ["Ge", 0.6208, 0.3905, 0.4117], ["Ge", 0.87, 0.1328, 0.414], ["Ge", 0.6222, 0.8767, 0.4131], ["Ge", 0.8808, 0.6237, 0.4189], ["Ge", 0.997, 0.2491, 0.3656], ["Ge", 0.2419, 0.9947, 0.3645], ["Ge", 0.0008, 0.7509, 0.3697], ["Ge", 0.2512, 0.5017, 0.3692], ["Ge", 0.5026, 0.2542, 0.3663], ["Ge", 0.7507, 0.001, 0.3679], ["Ge", 0.5002, 0.7483, 0.3671], ["Ge", 0.7548, 0.5071, 0.3673], ["Ge", 0.125, 0.125, 0.3212], ["Ge", 0.375, 0.375, 0.3212], ["Ge", 0.125, 0.625, 0.3212], ["Ge", 0.375, 0.875, 0.3212], ["Ge", 0.625, 0.125, 0.3212], ["Ge", 0.875, 0.375, 0.3212], ["Ge", 0.625, 0.625, 0.3212], ["Ge", 0.875, 0.875, 0.3212], ["Ge", 0.0, 0.0, 0.2753], ["Ge", 0.25, 0.25, 0.2753], ["Ge", 0.0, 0.5, 0.2753], ["Ge", 0.25, 0.75, 0.2753], ["Ge", 0.5, 0.0, 0.2753], ["Ge", 0.75, 0.25, 0.2753], ["Ge", 0.5, 0.5, 0.2753], ["Ge", 0.75, 0.75, 0.2753], ["Ge", 0.125, 0.375, 0.2294], ["Ge", 0.375, 0.125, 0.2294], ["Ge", 0.125, 0.875, 0.2294], ["Ge", 0.375, 0.625, 0.2294], ["Ge", 0.625, 0.375, 0.2294], ["Ge", 0.875, 0.125, 0.2294], ["Ge", 0.625, 0.875, 0.2294], ["Ge", 0.875, 0.625, 0.2294], ["Ge", 0.0, 0.25, 0.1835], ["Ge", 0.25, 0.0, 0.1835], ["Ge", 0.0, 0.75, 0.1835], ["Ge", 0.25, 0.5, 0.1835], ["Ge", 0.5, 0.25, 0.1835], ["Ge", 0.75, 0.0, 0.1835], ["Ge", 0.5, 0.75, 0.1835], ["Ge", 0.75, 0.5, 0.1835], ["Ge", 0.125, 0.125, 0.1376], ["Ge", 0.375, 0.375, 0.1376], ["Ge", 0.125, 0.625, 0.1376], ["Ge", 0.375, 0.875, 0.1376], ["Ge", 0.625, 0.125, 0.1376], ["Ge", 0.875, 0.375, 0.1376], ["Ge", 0.625, 0.625, 0.1376], ["Ge", 0.875, 0.875, 0.1376], ["Ge", 0.0068, 0.9973, 0.0933], ["Ge", 0.2527, 0.2469, 0.0911], ["Ge", 0.001, 0.5014, 0.0913], ["Ge", 0.2498, 0.747, 0.0908], ["Ge", 0.5013, 0.0028, 0.0915], ["Ge", 0.7472, 0.249, 0.0912], ["Ge", 0.5034, 0.4952, 0.0898], ["Ge", 0.7508, 0.7452, 0.0926], ["Ge", 0.1273, 0.3742, 0.0465], ["Ge", 0.38, 0.127, 0.0429], ["Ge", 0.1245, 0.8735, 0.0447], ["Ge", 0.3757, 0.6206, 0.0448], ["Ge", 0.6233, 0.3663, 0.0406], ["Ge", 0.8818, 0.1228, 0.0506], ["Ge", 0.6274, 0.8722, 0.0488], ["Ge", 0.8712, 0.6213, 0.0446], ["Ge", 0.9835, 0.2642, 0.0042], ["Ge", 0.2704, 0.9811, 0.0015], ["Ge", 0.9766, 0.7671, 0.0006], ["Ge", 0.2631, 0.4817, 0.9993], ["Ge", 0.4789, 0.2646, 0.9903], ["Ge", 0.7722, 0.9832, 0.0085], ["Ge", 0.4878, 0.7656, 0.0033], ["Ge", 0.7649, 0.4801, 0.9977], ["Lu", 0.9105, 0.3336, 0.9098], ["Lu", 0.7661, 0.3208, 0.558], ["O", 0.5083, 0.7727, 0.8612], ["O", 0.4892, 0.9078, 0.5991], ["O", 0.9888, 0.8491, 0.5724], ["O", 0.7241, 0.0294, 0.6055], ["Lu", 0.6451, 0.0987, 0.7724], ["Lu", 0.7054, 0.5936, 0.6647], ["O", 0.0023, 0.2235, 0.8636], ["O", 0.9991, 0.7316, 0.8589], ["O", 0.0689, 0.0069, 0.7992], ["O", 0.1795, 0.6062, 0.7155], ["O", 0.2789, 0.0404, 0.6404], ["O", 0.3499, 0.4835, 0.6525], ["Lu", 0.4149, 0.1457, 0.8767], ["O", 0.0138, 0.7203, 0.9488], ["Lu", 0.3907, 0.9725, 0.548], ["Lu", 0.1132, 0.3589, 0.8346], ["O", 0.024, 0.2167, 0.9525], ["O", 0.9755, 0.1843, 0.7063], ["O", 0.9765, 0.4818, 0.8738], ["Lu", 0.3861, 0.0921, 0.7002], ["Lu", 0.8477, 0.1185, 0.6577], ["O", 0.8275, 0.5113, 0.7674], ["O", 0.3706, 0.864, 0.9861], ["O", 0.1266, 0.8478, 0.6657], ["O", 0.257, 0.7931, 0.7956], ["O", 0.3257, 0.426, 0.7458], ["O", 0.4315, 0.1409, 0.7641], ["O", 0.412, 0.1424, 0.5742], ["O", 0.499, 0.0694, 0.5], ["O", 0.8827, 0.3762, 0.9824], ["O", 0.7914, 0.9709, 0.7846], ["O", 0.5013, 0.2287, 0.9363], ["Lu", 0.1335, 0.8621, 0.8424], ["O", 0.9976, 0.7571, 0.7546], ["Lu", 0.0901, 0.0269, 0.5706], ["O", 0.7679, 0.796, 0.5108], ["O", 0.2484, 0.7538, 0.8851], ["O", 0.8026, 0.4961, 0.5788], ["Lu", 0.8252, 0.9214, 0.557], ["O", 0.6512, 0.757, 0.7007], ["Lu", 0.309, 0.8522, 0.6358], ["O", 0.1996, 0.7014, 0.4986], ["Lu", 0.1624, 0.3487, 0.7283], ["O", 0.2456, 0.2585, 0.8856], ["O", 0.8742, 0.2592, 0.6069], ["Lu", 0.9814, 0.5757, 0.7325], ["Lu", 0.1162, 0.0578, 0.6823], ["O", 0.2266, 0.2158, 0.6873], ["O", 0.8736, 0.6662, 0.6852], ["O", 0.9983, 0.0349, 0.6284], ["O", 0.2193, 0.2508, 0.79], ["O", 0.7505, 0.2665, 0.8946], ["Lu", 0.5556, 0.1199, 0.6153], ["O", 0.2439, 0.984, 0.7289], ["O", 0.0359, 0.4446, 0.6857], ["Lu", 0.6643, 0.8606, 0.834], ["Lu", 0.3843, 0.5729, 0.7134], ["Lu", 0.177, 0.3575, 0.5427], ["O", 0.3499, 0.3744, 0.5705], ["O", 0.7625, 0.7303, 0.8794], ["Lu", 0.8658, 0.3123, 0.7425], ["O", 0.6047, 0.279, 0.584], ["O", 0.5088, 0.472, 0.5182], ["Lu", 0.9378, 0.4279, 0.6273], ["Lu", 0.1704, 0.5539, 0.6467], ["O", 0.446, 0.5609, 0.8866], ["Lu", 0.6059, 0.3352, 0.6961], ["Lu", 0.1302, 0.1169, 0.904], ["Lu", 0.6542, 0.8781, 0.6457], ["O", 0.5936, 0.354, 0.7683], ["O", 0.1281, 0.4029, 0.6069], ["Lu", 0.4168, 0.538, 0.5931], ["O", 0.7163, 0.1864, 0.709], ["Lu", 0.953, 0.7977, 0.6411], ["O", 0.7096, 0.0736, 0.9714], ["Lu", 0.1295, 0.7242, 0.5605], ["Lu", 0.6406, 0.557, 0.7737], ["Lu", 0.409, 0.3128, 0.787], ["Lu", 0.1789, 0.7923, 0.733], ["Lu", 0.1139, 0.6155, 0.8984], ["O", 0.6396, 0.63, 0.4831], ["O", 0.5252, 0.9736, 0.6849], ["O", 0.5051, 0.0019, 0.9052], ["O", 0.273, 0.019, 0.8577], ["Lu", 0.6667, 0.099, 0.907], ["O", 0.6847, 0.5142, 0.8432], ["O", 0.8262, 0.9238, 0.6785], ["O", 0.869, 0.8775, 0.9803], ["O", 0.5726, 0.5226, 0.7054], ["Lu", 0.8236, 0.8251, 0.7401], ["O", 0.3106, 0.2987, 0.4909], ["Lu", 0.9088, 0.0711, 0.8284], ["O", 0.5894, 0.1407, 0.8398], ["O", 0.6736, 0.2435, 0.5012], ["Lu", 0.8968, 0.8422, 0.9059], ["O", 0.47, 0.6509, 0.7729], ["O", 0.5853, 0.6104, 0.6076], ["O", 0.019, 0.9722, 0.8846], ["O", 0.8634, 0.3688, 0.4831], ["O", 0.2795, 0.6702, 0.6001], ["O", 0.0567, 0.4859, 0.5133], ["O", 0.7692, 0.7757, 0.6014], ["O", 0.4723, 0.2291, 0.6624], ["Lu", 0.2421, 0.0668, 0.7908], ["O", 0.2266, 0.5079, 0.854], ["Lu", 0.6131, 0.6235, 0.9006], ["Lu", 0.2911, 0.2469, 0.6213], ["O", 0.7341, 0.7229, 0.7911], ["Lu", 0.6602, 0.3211, 0.8382], ["O", 0.2391, 0.0261, 0.9498], ["O", 0.3576, 0.7626, 0.695], ["O", 0.7985, 0.2205, 0.7979], ["O", 0.028, 0.397, 0.7736], ["O", 0.9533, 0.0239, 0.5152], ["Lu", 0.4021, 0.8545, 0.9109], ["Lu", 0.7072, 0.6409, 0.5582], ["Lu", 0.4792, 0.2722, 0.5289], ["O", 0.2089, 0.517, 0.9482], ["O", 0.5589, 0.9322, 0.7831], ["O", 0.7809, 0.9768, 0.8753], ["O", 0.2274, 0.8951, 0.5674], ["O", 0.171, 0.1899, 0.5698], ["O", 0.029, 0.6341, 0.6122], ["O", 0.3741, 0.8817, 0.4792], ["O", 0.135, 0.1321, 0.4764], ["Lu", 0.8543, 0.6105, 0.835], ["O", 0.7764, 0.4152, 0.6768], ["O", 0.374, 0.3821, 0.978], ["Lu", 0.3464, 0.4165, 0.9015], ["Lu", 0.5025, 0.8212, 0.7357], ["Lu", 0.3634, 0.6634, 0.8343], ["O", 0.7165, 0.5264, 0.9481], ["O", 0.5307, 0.7399, 0.9503], ["O", 0.4601, 0.33, 0.8522]]}, "definitions": "The barrier for holes is the channel's valence edge less the insulator's, and that for electrons is the insulator's conduction edge less the channel's. By our own rule, the glass's valence edge passes over one filled level for every 20 anions, which in oxides usually puts it 0.2 to 0.7 eV under the highest, and with nitrogen can put it further. Its conduction edge passes over up to as many empty levels that are spread over fewer than ten atoms.", "run_times": ["r²SCAN and HSE06 on the channel's crystal in our DFT code (8 atoms): 44 s on 16 vCPUs (Intel Xeon).", "melt, quench and vibrations of the glass with PET-MAD, 6 runs (100 atoms): 776 to 1,995 s each on 4 vCPUs (AMD EPYC, Intel Xeon).", "r²SCAN relaxation of the glass in our DFT code, 6 runs (100 atoms): 135 to 831 s each on 16 vCPUs (AMD EPYC).", "levels of the glass in our DFT code, once with HSE06 and twice with dielectric-dependent PBE0, 6 runs (100 atoms): 531 to 915 s each on 16 vCPUs (AMD EPYC, Intel Xeon).", "melt and quench of the insulator on the channel with PET-MAD, 10 runs (224 atoms): 529 to 1,163 s each on 16 vCPUs (AMD EPYC, Intel Xeon).", "r²SCAN relaxation of the stack in our DFT code, 10 runs (224 atoms): 312 to 574 s each on 16 vCPUs (AMD EPYC, Intel Xeon)."]}